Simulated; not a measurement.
{"formula": "Na2NbF6", "space_group": "P4_2/mnm", "property": "band gap and magnetic moments under pressure", "method": {"name": "r²SCAN, from cells of slightly less and more volume with the shape and atoms relaxed, at 0 K", "program": "dft", "known_error": "In our tests of r²SCAN on nine mostly stiff crystals without moments, the gap's dE/d ln V was on average 1.0 eV from the measured one and its dE/dP 7 meV per GPa, though a soft crystal's error per GPa can be many times that, and those tests say nothing of a magnet's slopes."}, "notes": ["The remaining notes are on the crystal's structure and ground state.", "r²SCAN can choose the wrong magnetic order, or give one to a crystal that really has none."], "caution": "Some of these results are doubtful; see the notes after them.", "structure": {"cell": {"a": 4.997, "c": 10.28}, "sites": [["Na", "4e", 0, 0, 0.3326], ["Nb", "2a", 0, 0, 0], ["F", "4f", 0.275, 0.275, 0], ["F", "8j", 0.3142, 0.3142, 0.3517]], "relaxed_in": "r²SCAN", "starting_structure": "a measured one from the Crystallography Open Database"}, "values": {"gap_slope_with_pressure_meV_per_GPa": -3.9, "gap_slope_with_log_volume_eV": 0.16, "least_direct_gap_slope_with_log_volume_eV": 0.16, "log_moment_slope_with_log_volume": 0.03, "hydrostatic_bulk_modulus_GPa": 40.7}, "ground_state": {"method": "r²SCAN", "program": "dft", "energy_above_hull_meV_per_atom": 8, "band_gap_eV": 0.88, "magnetic_order": "ferromagnetic", "kind_of_order_is_decided_in_this_method": false}, "notes_on_the_results": {"notes": ["With 2% less and more volume (steps of 0.02 in ln V), and the shape and atoms relaxed, in the same magnetic order, the pressure changes by +0.86 and −0.77 GPa, which is a bulk modulus of 40.7 GPa. Each 1% of volume changes a by 0.37% and c by 0.26%.", "The r²SCAN gap changes by −3 meV when squeezed and by +4 meV when stretched, so dE/d ln V is 0.16 eV and dE/dP is −3.9 meV per GPa.", "The gap stays direct, so the least direct gap has nearly the same slope.", "The integral of the spin density's size, which is 0.12 μB per atom, changes by −0.06% when squeezed and by +0.06% when stretched, so d ln m/d ln V is 0.03. The net moment doesn't change.", "Its elastic constants didn't settle whether the structure is mechanically stable, and these results are for it with its symmetry kept.", "A slope of under 1 eV in the volume is within the method's error, so even its sign is unsure.", "The remaining notes are on the crystal's structure and ground state.", "The magnetic order is undecided, since the lowest states are too close to rank with confidence.", "Without a U, the gap in r²SCAN of a compound with moments on an open d shell can be several times too narrow."]}, "run_times": {"this_property": ["r²SCAN relaxation in a fixed cell, 5 runs (18 atoms, 144 k-points, spin-polarised): from 9 s (1 step) to 32 s (4 steps) on 16 vCPUs (AMD EPYC), summing to 85 s.", "r²SCAN single point with band energies, 3 runs (18 atoms, 144 k-points, spin-polarised): from 8 s (bands at 17 k-points) to 12 s (bands at 18 k-points) on 16 vCPUs (AMD EPYC), summing to 30 s.", "Together these used 31 vCPU-minutes."]}}